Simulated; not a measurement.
{"formula": "Sr8La3Ru3O21", "space_group": "P1", "property": "refractive index and optical absorption", "method": {"name": "r²SCAN by independent particles, moved to HSE06's gap, without excitons, local fields, phonons or spin–orbit coupling", "program": "dft", "known_error": "Our tests don't cover a spectrum that fails its checks."}, "notes": ["Optical spectrum by independent particles, in the DFT code with r²SCAN, without excitons, local fields, phonons or spin–orbit coupling. Every transition is moved up by 0.76 eV, which makes the least direct gap 0.88 eV, as in HSE06. That is also its band gap.", "The remaining notes are on the crystal's structure and ground state.", "r²SCAN can choose the wrong magnetic order, or give one to a crystal that really has none."], "caution": "Some of these results are doubtful; see the notes after them.", "values": {"refractive_index_at_589_nm": null, "onset_of_direct_absorption_at_1_per_μm_eV": null}, "structure": {"cell": {"a": 5.739, "b": 6.909, "c": 14.63, "alpha": 98.82, "beta": 89.89, "gamma": 114.1}, "sites": [["Sr", "1a", 0, 0, 0], ["Sr", "1a", 0.0291, 0.0361, 0.7605], ["Sr", "1a", 0.3103, 0.5537, 0.9391], ["Sr", "1a", 0.3531, 0.6836, 0.4125], ["Sr", "1a", 0.4359, 0.8164, 0.1535], ["Sr", "1a", 0.6587, 0.3189, 0.3351], ["Sr", "1a", 0.7603, 0.4546, 0.7897], ["Sr", "1a", 0.9678, 0.8881, 0.2753], ["La", "1a", 0.1077, 0.1804, 0.53], ["La", "1a", 0.3784, 0.7146, 0.6678], ["La", "1a", 0.6818, 0.3557, 0.0803], ["Ru", "1a", 0.1737, 0.3471, 0.212], ["Ru", "1a", 0.5096, 0.0114, 0.876], ["Ru", "1a", 0.8579, 0.6735, 0.5395], ["O", "1a", 0.0595, 0.5632, 0.2541], ["O", "1a", 0.1786, 0.2811, 0.3377], ["O", "1a", 0.161, 0.3535, 0.6835], ["O", "1a", 0.1552, 0.793, 0.8584], ["O", "1a", 0.1498, 0.4174, 0.0858], ["O", "1a", 0.2196, 0.8768, 0.55], ["O", "1a", 0.2711, 0.1207, 0.1578], ["O", "1a", 0.4084, 0.2448, 0.9189], ["O", "1a", 0.4198, 0.9486, 0.3198], ["O", "1a", 0.5175, 0.9618, 0.003], ["O", "1a", 0.4913, 0.4914, 0.5267], ["O", "1a", 0.5293, 0.5397, 0.2328], ["O", "1a", 0.4882, 0.0677, 0.7512], ["O", "1a", 0.6169, 0.7759, 0.8262], ["O", "1a", 0.7742, 0.9148, 0.596], ["O", "1a", 0.743, 0.6756, 0.0554], ["O", "1a", 0.9014, 0.6497, 0.6629], ["O", "1a", 0.8241, 0.1417, 0.1902], ["O", "1a", 0.8701, 0.2293, 0.8944], ["O", "1a", 0.8361, 0.7684, 0.4259], ["O", "1a", 0.9345, 0.4409, 0.4906]], "relaxed_in": "r²SCAN", "starting_structure": "a calculated one from the Materials Project"}, "ground_state": {"method": "r²SCAN", "program": "dft", "energy_above_hull_meV_per_atom": 33, "magnetic_order": "antiferromagnetic"}, "notes_on_the_results": {"notes": ["The unshifted direct gap is under 0.15 eV. The dipoles grow as one over that gap, and a shift doesn't shrink them, so the absorption near the edge can be far too high. So none of the figures in these notes is given as a value.", "The transition across r²SCAN's least direct gap is forbidden or nearly so: its Kane energy 2|p|²/m is under 0.01 eV. No transition at that point up to 3.0 eV higher has a mean Kane energy of 1 eV.", "Averaged over polarisations, absorption reaches 1 per μm (10⁴ cm⁻¹) at 0.88 eV, which is at the band gap of 0.88 eV, and 10 per μm at 1.08 eV. At 589 nm (2.10 eV) it is 6.6 per μm.", "The polarisations' onsets lie close together: their spread, from where one reaches 1 per μm to where all do, is 0.07 eV.", "Up to 8 eV, the mean ε₂, smoothed by 0.1 eV, has peaks of 5.0 at 1.1 eV, 3.0 at 1.5 eV, 3.1 at 3.1 eV and 4.6 at 6.7 eV.", "With the ions held, the mean permittivity is 6.63 in the static limit, for a long-wave index of 2.57 and a birefringence of 0.470. At 589 nm the mean refractive index is 2.33 (2.11 at 39° from b, 2.29 at 29° from c and 2.58 nearly perpendicular to the bc plane), with a birefringence of 0.471. That photon's energy lies above the direct gap, so the index there is the real part of a complex one, and can change fast with the wavelength. The mean index rises by 0.2236 from 656 to 486 nm, for an Abbe number of 6.0, which doesn't count, since the crystal absorbs at or near those wavelengths.", "Sunlight (AM1.5G) offers 52.1 mA/cm² above the band gap of 0.88 eV, of which a film 500 nm thick on a mirror, with no reflection at its front, absorbs 51.0. With only the radiative loss of a perfect absorber with that gap, the film's efficiency would be 27.7%.", "The shift exceeds the gap that it corrects, so the strength of the absorption near the edge is uncertain. In a magnet one shift for all transitions is crude, and those within an ion's own shell, which colour many such crystals, are missing. r²SCAN misplaces the f levels of La, so the transitions from or to them are unreliable.", "HSE06 can hold up moments and open a false gap in a compound of a 4d or 5d metal that is really a metal, as many ruthenates and molybdates are.", "The remaining notes are on the crystal's structure and ground state.", "The crystal's relaxation moved far from the starting structure.", "Without a U, the gap in r²SCAN of a compound with moments on an open d shell can be several times too narrow.", "The ground state leaves out spin–orbit coupling, which is strong on Ru, and can change or remove the moments, and with them the order and any gap."]}, "run_times": {"this_property": ["HSE06 single point with band energies, 3 runs (70 atoms, 6 k-points, spin-polarised): from 3.0 min (bands at 3 k-points) to 6.0 min (bands at 7 k-points) on 32 vCPUs (AMD EPYC), summing to 13 min.", "PBEsol+U single point, 6 runs (70 atoms, 4 k-points, spin-polarised): 20 to 26 s each on 16 vCPUs (AMD EPYC), summing to 2.3 min.", "PBEsol+U search for the lowest filling of the orbitals (70 atoms, 4 k-points, spin-polarised, light settings): 7.7 min on 16 vCPUs (AMD EPYC).", "r²SCAN single point with independent-particle optics (70 atoms, 120 k-points, 686 bands, k·p interpolation between the k-points, spin-polarised): 19 min on 32 vCPUs (AMD EPYC).", "r²SCAN single point with independent-particle optics (70 atoms, 120 k-points, 1 k-point for the optics, 262 empty bands, spin-polarised): 45 min on 32 vCPUs (AMD EPYC).", "Together these used 43 vCPU-hours."]}}